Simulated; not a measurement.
{"film": "Ru", "face": "Ru(0001)", "precursor": "Ru(EtCp)(dmpd)", "co_reactants": ["O2"], "abbreviations": {"dmpd": "2,4-dimethylpentadienyl, C7H11", "Hdmpd": "2,4-dimethyl-1,3-pentadiene, C7H12", "EtCpH": "1-ethylcyclopentadiene, C7H10", "EtCp": "ethylcyclopentadienyl, C7H9"}, "about": "A calculated cycle of thermal atomic layer deposition (ALD), in growth on one face of the film itself, so it says nothing of nucleation on another material. Its values are calculated, and use a measurement only where they say so. The precursor and the process may never have been tried, and volatility wasn't calculated. * marks an adsorbed species, (g) a gas and (s) a solid. Formulas show which atoms are joined, and no multiple bonds.", "caveat": "In rev-vdW-DF2's tests of this slab with Cl, CO and an adatom, a finer k-mesh than the energies' moved an energy of adsorption by up to 0.01 eV (0.5%), a wider cell (where the site was the same) by 0.01 eV (0.6%), and more held layers by 0.07 eV (3.3%), where the percentages are of those energies' mean size.", "series": ["Thermal ALD on Ru(0001) with O2, in which the metal's precursor changes", "Thermal ALD on Ru(0001) from Ru(EtCp)(dmpd), in which the co-reactant changes", "Thermal ALD from Ru(EtCp)(dmpd) and O2, in which the film or its face changes"], "conditions": "Ru(EtCp)(dmpd) at 10 Pa for 2 s, then O2 at 100 Pa for 10 s, each followed by 5 s in vacuum.", "method": {"slab": "The slab was cut from the crystal at rev-vdW-DF2's lattice (a = 2.711, c = 4.276 Å), and is 6.4 Å thick, with its lowest 50% of atoms held.", "dft": "Plane-wave PAW DFT in our DFT code. Each adsorbed fragment and each step was calculated alone on a slab about 11 to 14 Å wide. Learned potentials proposed poses and paths, and rev-vdW-DF2 gave the structures and the adsorbates' harmonic vibrations. r²SCAN+rVV10, optB88-vdW and RPBE are single points on those. optB88-vdW is close kin to rev-vdW-DF2, so their agreement shows little. RPBE has no dispersion, and can leave a molecule unbound on those structures, which acts as a false barrier to its landing, so its kinetics means little for bulky precursors.", "network": "The steps were listed by rule: the loss of each ligand, the scissions of small fragments, chosen transfers of H and of ligands, and the ways to volatile products. A step outside that list may be faster. A metal complex or silane that any of our cycles doses is taken only in the pose in which it lands, even where a step makes it on the face. Some have a form that is lower by 0.2 to about 2 eV, so such a step can be far too slow. A larger ligand breaks down only by the one or two routes that a rough search with the learned potential PET-MAD found easiest, and takes H in one order. That choice matters: for one Ru precursor, adding other cycles' carbon fragments cut the growth 7 to 600 times, and the precursor's own deposition thousands of times.", "rates": "Harmonic transition-state theory, on the adsorbates' own modes less a saddle's lowest, with those under 50 cm⁻¹ raised to that, and ideal gases with their full entropy. There's no tunnelling, and equivalent paths count once. Diffusion and a molecule's landing in its adsorbed state are assumed to have no barrier. An atom joins or leaves a solid, with no barrier, as a bare adatom. On a flat face a lone one usually lies well above the solid, so the last ligand may leave more easily at a real step or island. A metal atom can also do so with one of the face's O, as at a kink, and in a further run with one halogen. Either can give etching, which may or may not be real. Where DFT's layers of a compound film's own elements, or of Al or Zn, gather into islands, atoms also pass straight between those and the solids, which can speed etching as well as growth, though a step's values are a lone adatom's. Other atoms first have to leave theirs.", "simulation": "Our own mean-field rate equations, with 15 sites a nm² and nothing fitted to measurements, ran from the clean face for up to 100 cycles. Residues can go on building up for thousands, so even a growth that isn't marked as still changing may later fall, or stop. By-products never return, one with a metal, Si or B but no C or H leaves no faster than its vapour pressure in that functional allows (where it isn't also a reactant, and the calculated solids and 100 Pa of O2 can make it up; RPBE's is often many powers of ten above the others', and can give false etching), and the face keeps its structure. In a cycle, residues stay on top and block the face, and a solid that their chemical potentials favour is only noted. The precursor was also run by itself, on the steps that all its cycles on this face share, and once more with its metal's carbides, nitrides, oxides and phosphides free to grow and one atomic layer of the film within reach. Any carbon of its own can also become graphite, with no barrier, in a third such run, and in no other. In those three its own O, and its N except on a nitride, are crowded as its other fragments are. No other solid has a surface of its own, so the model can miss the growth of an oxide that ends a real window. The cycles ended sooner only where they repeated exactly, or were very slow to integrate. Any others are marked as still changing if their deposit varied by over 5% plus 0.005 atoms a nm² in the last 30, unless they swing. A swing's mean can depend on the time steps. Bare foreign adatoms that are under 1e-20 a site name no solid, unless the face also holds islands of them, or bare carbon chains.", "crowding": "A fragment's binding weakens as in DFT's layers of it, or of one with the same two or more atoms other than H, and steeply beyond the densest, which a small cell can make too sharp for a large ligand. Any other, and NH3, is raised by the layer's spreading pressure times its van der Waals footprint, and if it's volatile by at most its binding. Any attraction in DFT's layers is left out, unless single atoms gather into islands. A gas with a calculated vapour pressure counts as volatile above 1e-4 Pa, a sharp switch that can itself start or stop the growth. Only this cycle's own layers lend their curves, so another cycle on this face may crowd the same fragment differently. A molecule that may lie on top of the layer takes almost no room, so one that evaporates slowly can pile up past a layer. A metal complex's saddle is raised as its reactants are, and any other by the mean of its two sides. There are no hydrogen bonds between unlike species, so NH3 and H2O are hindered too much. In 5678 of our rev-vdW-DF2 calculations of a fragment or a saddle in a layer of another, made after this rule was chosen, the mean rise was 0.52 eV, and 0.80 eV by this rule, whose mean error was 0.50 eV (77% of the rises' mean size). 40% of those layers were of O, CO, Cl or F, and 75% on pure metals. A full layer can jam, since a step's products need their whole size in it, which can give a false lack of growth. Growth can be very sensitive to those sizes: making one residue 7% smaller cut one cycle's a hundredfold, and giving fragments that differ only in H their own sizes, in place of one, moved some onsets by over 200 K, in several functionals alike. The model also assumes that H crowds only H, that bare metal atoms crowd only each other, that a co-reactant's own O, N, halogen, Si, B, Al or Zn species crowd only each other (but for O beside a halide or oxide precursor), and that all the rest crowd each other. In DFT's layers those groups do crowd each other. The assumption stands in for a real layer's defects and for reactions on top of it, so the groups' amounts can add up to more than a real face holds. One further run has a single group. Where a layer was calculated in two cells, and its lone fragment binds more strongly in the wider one than in the narrower, that gain is left out, as is any smaller repulsion."}, "checks_against_measurements": ["This model missed our pass mark against published processes (70% of each outcome right, and temperatures within 50 K, better than guessing their median and 75% in order). So did an earlier version, whose cases guided its changes. It ran at its own doses, on flat faces, and is fitted to no case, but wasn't built blind to any. Growth counted, self-limited or not, at any temperature that the paper tried, unless one foreign solid stayed favoured. The figures are rev-vdW-DF2's. Its new cases are too few for a pass. Of 6 processes that grew the metal, it grew it in 3, but all of those are just old cases with one more dose. In 6 that grew an oxide or a nitride, it grew no metal, but nothing else either. For 7 precursors, its temperatures of decomposition were a mean 219 K from the published ones (42% of the absolute temperature; +162 K with its sign), or 120 K (23%; +40 K) if their carbon can become graphite, against 85 K for guessing their median. Many of the published ones are only upper bounds, and one is disputed. On the old cases, which are no test of the changes, it grew the metal in 19 of the 24 that did (RPBE in 4, and rev-vdW-DF2 in 2 if every adsorbate crowds every other), and wrongly in 3 of the 11 that didn't. It was off by 78 K (16%; +58 K) in 18 lowest reported temperatures of growth, against 47 K for guessing, and by 267 K (50%; +255 K) in 8 of decomposition, or 126 K (24%; +37 K) with graphite, against 86 K. Temperatures outside 50 to 650 °C count as those ends, and without graphite 9 of the 15 precursors didn't decompose below 650 °C. Most of the processes that grew the metal burn the ligands of Ru, Rh or Ir, and none confirms the model's growth from a chloride, or of a silicide or an aluminide.", "Against the tabulated enthalpies of 26 whole reactions of 12 precursors (halides, carbonyls and RuO₄), for each molecule of precursor, the mean absolute error was 1.57 eV (47% of the mean size) in rev-vdW-DF2, 1.59 (47%) in r²SCAN+rVV10, 1.94 (57%) in optB88-vdW and 1.76 (52%) in RPBE. Every one was too far uphill in every method, so the methods' spread doesn't show this error. VASP repeated three of them in all but RPBE, and was a further 0.05 to 0.36 eV uphill (2% to 13% of the error). In rev-vdW-DF2, 93 differences between them of over 0.3 eV (5.1 on average) were 15% off, and 95% had the right sign. So rev-vdW-DF2 missed our pass mark (0.5 eV and 15%). For 3 that burn two precursors' ligands, the mean absolute error was 5.53 eV (8.9% of the mean size) in rev-vdW-DF2, 4.46 (7.1%) in r²SCAN+rVV10, 5.67 (9.1%) in optB88-vdW and 4.88 (7.8%) in RPBE. So rev-vdW-DF2 missed our pass mark (the same).", "Against 15 barriers of small molecules on Ru, Rh, Ir and NiAl, derived from measurements (three are those of functionals that match molecular beams, one of them RPBE), the mean absolute error was 0.41 eV (46% of the mean size) in rev-vdW-DF2, 0.50 (55%) in r²SCAN+rVV10, 0.35 (39%) in optB88-vdW and 0.16 (18%) in RPBE. On average rev-vdW-DF2 put the 7 from the gas 0.56 eV (77%) too low, the 5 splittings on the surface 0.29 eV (31%) too low and the 3 recombinations 0.28 eV (22%) too high. In rev-vdW-DF2, 29 differences between them of over 0.2 eV (0.87 on average) were 58% off, and 86% had the right sign. So rev-vdW-DF2 missed our pass mark (0.2 eV and 25%, with differences under 50% off and 85% right in sign). RPBE met it. Trends between faces are barely tested. No measured case had a halogen, a precursor or a large ligand, or was on Mo or a silicide.", "Against 9 binding energies of H, O and small molecules on Ru, Rh and Ir, derived from measurements, the mean absolute error was 0.33 eV (29% of the mean size) in rev-vdW-DF2, 0.49 (43%) in r²SCAN+rVV10, 0.33 (29%) in optB88-vdW and 0.29 (25%) in RPBE. In rev-vdW-DF2, all of them were too strong. RPBE's error is mostly that of NH₃ and two alkanes, which it binds too weakly or not at all. In rev-vdW-DF2, 7 differences between them of over 0.2 eV (0.61 on average) were 25% off, and 100% had the right sign. So rev-vdW-DF2 missed our pass mark (0.2 eV and 25%, with differences under 50% off and 85% right in sign). Trends between faces are barely tested. No measured case had a halogen, a precursor or a large ligand, or was on Mo or a compound."], "this_network": {"fragments": 129, "steps": {"with a saddle": 217, "with no saddle on their lowest proposed path": 4, "with an estimated top": 6}, "layers": 12}, "how_steps_are_given": "Each functional's list is the reaction energy and the barrier (electronic, in eV), and log10 of the rate constant per second at 200, 300 and 400 °C. All are for the bare face, and count from reactants that lie apart, so crowding changes them. A rate is the constant times each reactant's coverage, and a landing's is for one site at its dose's pressure. The bonds and the prefactor are rev-vdW-DF2's, and the prefactor goes with the electronic barrier at 300 °C. The lists of fastest steps rank only scissions, chosen transfers and desorption, and not additions or most other reverse steps, which may be faster.", "cycle": {"simulation": "rev-vdW-DF2's at 375 °C", "outcome": "self-limited growth", "its last cycle's balance for each Ru atom, to two figures, without traces but with side reactions, which an endless supply of gas can make huge": "Ru(EtCp)(dmpd)(g) + 13 O2(g) → Ru(s) + 12 CO2(g) + 1.9 CO(g) + 9.6 H2(g) + 0.4 H2O(g)", "route": "One closed route along that cycle's net flows, for one unit of Ru. Others run beside it, so its net reaction needn't be the balance.", "net": {"reaction": "Ru(EtCp)(dmpd)(g) + 14 O2(g) → Ru(s) + 14 CO2(g) + 10 H2(g)", "electronic energy, and free energy at 200, 300 and 400 °C with each gas at 1 bar, in eV": {"rev-vdW-DF2": [-54.27, -60.6, -61.62, -62.68], "r²SCAN+rVV10": [-52.8, -59.13, -60.15, -61.2], "optB88-vdW": [-54.66, -60.99, -62.01, -63.06], "RPBE": [-53.98, -60.31, -61.33, -62.38]}, "agreement": "The functionals agree on the sign at 300 °C, where they differ by up to 1.86 eV, or 3% of its mean size.", "by_other_methods": {"about": "Enthalpy at 298 K, partly from measurement. The gases and the solid's free atoms are in each method, in Gaussians, with rev-vdW-DF2's vibrations. The atoms condense by their elements' measured enthalpies of sublimation (CRC Handbook, 2000), and a compound forms from its elements in rev-vdW-DF2. It has no spin–orbit coupling, whose lowering of a heavy atom would put deposition further downhill. No rate or simulation uses it. Against the tabulated enthalpies of 12 reductions of gaseous halides and oxides by H₂, the mean absolute error was 0.46 eV (20% of the mean size) in ωB97M-V, 0.55 (23%) in ωB97M(2) and 0.35 (15%) in CCSD(T). So ωB97M-V missed our pass mark (0.5 eV and 15%). On the 26 reactions by which the slabs' methods were checked, the mean absolute error was 0.72 eV (21% of the mean size) in ωB97M-V, 0.85 (25%) in ωB97M(2) and 0.32 (9.4%) in CCSD(T). On the 3 that burn ligands, the mean absolute error was 1.68 eV (2.7% of the mean size) in ωB97M-V, 1.68 (2.7%) in ωB97M(2) and 0.32 (2.1%) in CCSD(T) (on the 1 that gave a value). No scored case had Rh or Ir.", "enthalpy_at_25_°C_eV": {"CCSD(T)": -57.88, "ωB97M-V": -57.11, "ωB97M(2)": -56.94}}}, "doses": [{"dose": "Ru(EtCp)(dmpd)", "sum": "Ru(EtCp)(dmpd)(g) → Ru(s) + CCHCHC* + 3 CCHC* + 15/2 H2(g) + C*", "steps": [{"step": "Ru(EtCp)(dmpd)(g) → Ru(EtCp)(dmpd)*", "rev-vdW-DF2": [-1.49, 0.0, 3.7, 3.6, 3.6], "r²SCAN+rVV10": [-1.93, 0.0, 3.7, 3.6, 3.6], "optB88-vdW": [-1.49, 0.0, 3.7, 3.6, 3.6], "RPBE": [0.62, 0.62, -7.1, -5.9, -5.0]}, {"step": "Ru(EtCp)(dmpd)* → Ru(CH3C(CH)CHC(CH2)CH3)(EtCp)* + H*", "rev-vdW-DF2": [-2.95, 0.38, 10.8, 11.2, 11.5], "r²SCAN+rVV10": [-3.11, 0.36, 11.1, 11.4, 11.6], "optB88-vdW": [-2.75, 0.55, 9.0, 9.7, 10.2], "RPBE": [-1.98, 1.07, 3.5, 5.1, 6.3], "bonds_at_the_saddle": "C–H 1.45 Å", "log10_prefactor": 14.5}, {"step": "Ru(CH3C(CH)CHC(CH2)CH3)(EtCp)* → Ru(EtCp)* + CH3C(CH)CHC(CH2)CH3*", "rev-vdW-DF2": [-0.31, 0.37, 9.3, 9.9, 10.4], "r²SCAN+rVV10": [-0.4, 0.34, 9.7, 10.2, 10.6], "optB88-vdW": [-0.29, 0.43, 8.7, 9.4, 9.9], "RPBE": [-0.49, 0.33, 9.8, 10.3, 10.7], "bonds_at_the_saddle": "Ru–C 2.72 Å", "log10_prefactor": 13.2}, {"step": "Ru(EtCp)* → Ru(cyclo[C(CHCH3)CHCHCHCH])* + H*", "rev-vdW-DF2": [-0.16, 0.72, 6.3, 7.3, 8.1], "r²SCAN+rVV10": [-0.23, 0.71, 6.4, 7.4, 8.2], "optB88-vdW": [0.09, 0.83, 5.1, 6.3, 7.2], "RPBE": [0.87, 1.09, 2.3, 4.0, 5.3], "bonds_at_the_saddle": "C–H 1.62 Å", "log10_prefactor": 13.6}, {"step": "Ru(cyclo[C(CHCH3)CHCHCHCH])* → Ru* + cyclo[C(CHCH3)CHCHCHCH]*", "rev-vdW-DF2": [-0.47, 0.45, 7.8, 8.7, 9.4], "r²SCAN+rVV10": [-0.49, 0.44, 8.0, 8.9, 9.5], "optB88-vdW": [-0.51, 0.43, 8.1, 8.9, 9.6], "RPBE": [-0.56, 0.45, 7.9, 8.8, 9.4], "bonds_at_the_saddle": "Ru–C 2.54 Å", "log10_prefactor": 12.7}, {"step": "CH3C(CH)CHC(CH2)CH3* → CH3C(C)CHC(CH2)CH3* + H*", "rev-vdW-DF2": [-0.42, 0.18, 12.1, 12.3, 12.5], "r²SCAN+rVV10": [-0.47, 0.18, 12.1, 12.4, 12.5], "optB88-vdW": [-0.4, 0.21, 11.8, 12.1, 12.3], "RPBE": [-0.41, 0.2, 11.9, 12.2, 12.4], "bonds_at_the_saddle": "C–H 1.56 Å", "log10_prefactor": 13.9}, {"step": "CH3C(C)CHC(CH2)CH3* → CH3C(C)CHC(CH)CH3* + H*", "rev-vdW-DF2": [-0.51, 0.31, 10.9, 11.3, 11.6], "r²SCAN+rVV10": [-0.6, 0.26, 11.5, 11.8, 12.0], "optB88-vdW": [-0.42, 0.4, 10.0, 10.6, 11.0], "RPBE": [-0.48, 0.34, 10.6, 11.1, 11.4], "bonds_at_the_saddle": "C–H 1.48 Å", "log10_prefactor": 14.0}, {"step": "CH3C(C)CHC(CH)CH3* → CH3C(C)CHC(C)CH3* + H*", "rev-vdW-DF2": [-0.4, 0.16, 12.3, 12.5, 12.6], "r²SCAN+rVV10": [-0.44, 0.16, 12.4, 12.6, 12.7], "optB88-vdW": [-0.39, 0.19, 12.1, 12.3, 12.5], "RPBE": [-0.4, 0.17, 12.2, 12.4, 12.6], "bonds_at_the_saddle": "C–H 1.56 Å", "log10_prefactor": 13.9}, {"step": "cyclo[C(CHCH3)CHCHCHCH]* → cyclo[C(CHCH2)CHCHCHCH]* + H*", "rev-vdW-DF2": [-0.41, 0.56, 8.0, 8.8, 9.4], "r²SCAN+rVV10": [-0.52, 0.54, 8.2, 9.0, 9.6], "optB88-vdW": [-0.26, 0.66, 6.9, 7.9, 8.7], "RPBE": [-0.18, 0.69, 6.5, 7.6, 8.4], "bonds_at_the_saddle": "C–H 1.38 Å", "log10_prefactor": 13.7}, {"step": "cyclo[C(CHCH2)CHCHCHCH]* → cyclo[C(CHCH)CHCHCHCH]* + H*", "rev-vdW-DF2": [-0.18, 0.42, 9.8, 10.3, 10.7], "r²SCAN+rVV10": [-0.22, 0.42, 9.8, 10.4, 10.8], "optB88-vdW": [-0.1, 0.49, 9.0, 9.7, 10.2], "RPBE": [-0.09, 0.5, 8.9, 9.6, 10.1], "bonds_at_the_saddle": "C–H 1.59 Å", "log10_prefactor": 14.0}, {"step": "CH3C(C)CHC(C)CH3* → CH3C(C)CHC(C)CH2* + H*", "rev-vdW-DF2": [0.09, 1.02, 3.5, 5.1, 6.3], "r²SCAN+rVV10": [-0.01, 1.06, 3.1, 4.8, 6.0], "optB88-vdW": [0.22, 1.13, 2.4, 4.2, 5.5], "RPBE": [0.34, 1.23, 1.3, 3.3, 4.8], "bonds_at_the_saddle": "C–H 1.65 Å", "log10_prefactor": 14.1}, {"step": "CH3C(C)CHC(C)CH2* → CH3C(C)CHC(C)CH* + H*", "rev-vdW-DF2": [0.22, 0.75, 6.8, 7.9, 8.7], "r²SCAN+rVV10": [0.21, 0.77, 6.5, 7.7, 8.5], "optB88-vdW": [0.3, 0.82, 6.0, 7.3, 8.2], "RPBE": [0.3, 0.83, 5.9, 7.2, 8.1], "bonds_at_the_saddle": "C–H 1.68 Å", "log10_prefactor": 14.5}, {"step": "cyclo[C(CHCH)CHCHCHCH]* → cyclo[C(CHC)CHCHCHCH]* + H*", "rev-vdW-DF2": [-0.24, 0.36, 10.5, 11.0, 11.4], "r²SCAN+rVV10": [-0.29, 0.35, 10.5, 11.0, 11.4], "optB88-vdW": [-0.18, 0.4, 10.0, 10.6, 11.0], "RPBE": [-0.21, 0.38, 10.2, 10.8, 11.2], "bonds_at_the_saddle": "C–H 1.61 Å", "log10_prefactor": 14.1}, {"step": "CH3C(C)CHC(C)CH* → CH3C(C)CHC(C)C* + H*", "rev-vdW-DF2": [-0.01, 0.57, 8.3, 9.1, 9.7], "r²SCAN+rVV10": [-0.04, 0.58, 8.2, 9.0, 9.7], "optB88-vdW": [0.06, 0.64, 7.5, 8.5, 9.2], "RPBE": [0.03, 0.61, 7.8, 8.7, 9.4], "bonds_at_the_saddle": "C–H 1.66 Å", "log10_prefactor": 14.1}, {"step": "cyclo[C(CHC)CHCHCHCH]* → CHCHCHC(CH)CHC*", "rev-vdW-DF2": [0.29, 0.95, 3.1, 4.8, 6.0], "r²SCAN+rVV10": [0.22, 1.0, 2.5, 4.3, 5.5], "optB88-vdW": [0.44, 1.01, 2.5, 4.2, 5.5], "RPBE": [0.43, 1.0, 2.5, 4.3, 5.5], "bonds_at_the_saddle": "C–C 1.99 Å", "log10_prefactor": 13.1}, {"step": "CHCHCHC(CH)CHC* → CCHCHC(CH)CHC* + H*", "rev-vdW-DF2": [-0.34, 0.25, 11.5, 11.8, 12.1], "r²SCAN+rVV10": [-0.38, 0.25, 11.5, 11.8, 12.1], "optB88-vdW": [-0.31, 0.27, 11.2, 11.6, 11.9], "RPBE": [-0.33, 0.25, 11.4, 11.8, 12.0], "bonds_at_the_saddle": "C–H 1.60 Å", "log10_prefactor": 14.0}, {"step": "CH3C(C)CHC(C)C* → CH3C(C)CHCC* + C*", "rev-vdW-DF2": [-0.19, 0.93, 4.0, 5.7, 6.9], "r²SCAN+rVV10": [-0.35, 0.95, 3.9, 5.6, 6.8], "optB88-vdW": [-0.23, 0.9, 4.4, 6.0, 7.2], "RPBE": [-0.24, 0.97, 3.6, 5.3, 6.6], "bonds_at_the_saddle": "C–C 2.30 Å", "log10_prefactor": 13.9}, {"step": "CCHCHC(CH)CHC* → CCHCHC(C)CHC* + H*", "rev-vdW-DF2": [-0.23, 0.34, 10.6, 11.2, 11.6], "r²SCAN+rVV10": [-0.27, 0.39, 10.1, 10.7, 11.2], "optB88-vdW": [-0.18, 0.29, 11.2, 11.6, 12.0], "RPBE": [-0.19, 0.18, 12.4, 12.6, 12.8], "bonds_at_the_saddle": "C–H 1.61 Å", "log10_prefactor": 14.2}, {"step": "CCHCHC(C)CHC* → CCHCHCCHC* + C*", "rev-vdW-DF2": [-0.17, 0.99, 3.0, 4.8, 6.1], "r²SCAN+rVV10": [-0.28, 1.05, 2.4, 4.3, 5.7], "optB88-vdW": [-0.17, 0.9, 4.0, 5.6, 6.8], "RPBE": [-0.19, 0.83, 4.7, 6.3, 7.3], "bonds_at_the_saddle": "C–C 2.16 Å", "log10_prefactor": 13.5}, {"step": "CH3C(C)CHCC* → CH3C(C)CHC* + C*", "rev-vdW-DF2": [-0.62, 1.14, 1.4, 3.5, 4.9], "r²SCAN+rVV10": [-0.69, 1.27, 0.1, 2.4, 4.0], "optB88-vdW": [-0.58, 1.12, 1.7, 3.7, 5.1], "RPBE": [-0.59, 0.96, 3.4, 5.1, 6.3], "bonds_at_the_saddle": "C–C 2.05 Å", "log10_prefactor": 13.5}, {"step": "CCHCHCCHC* → CCHCHC* + CHC*", "rev-vdW-DF2": [-0.03, 1.11, 2.3, 4.3, 5.7], "r²SCAN+rVV10": [-0.11, 1.12, 2.2, 4.2, 5.6], "optB88-vdW": [0.01, 1.16, 1.7, 3.8, 5.3], "RPBE": [-0.05, 1.13, 2.1, 4.1, 5.6], "bonds_at_the_saddle": "C–C 1.89 Å", "log10_prefactor": 14.0}, {"step": "CH3C(C)CHC* → CH2C(C)CHC* + H*", "rev-vdW-DF2": [-0.09, 0.77, 6.0, 7.2, 8.0], "r²SCAN+rVV10": [-0.21, 0.72, 6.5, 7.6, 8.4], "optB88-vdW": [0.01, 0.87, 4.9, 6.3, 7.2], "RPBE": [0.16, 1.0, 3.5, 5.1, 6.2], "bonds_at_the_saddle": "C–H 1.47 Å", "log10_prefactor": 13.9}, {"step": "CH2C(C)CHC* → CH2CCHC* + C*", "rev-vdW-DF2": [0.15, 1.48, -1.7, 0.9, 2.8], "r²SCAN+rVV10": [0.06, 1.55, -2.5, 0.3, 2.3], "optB88-vdW": [0.15, 1.52, -2.2, 0.5, 2.5], "RPBE": [0.19, 1.54, -2.4, 0.4, 2.3], "bonds_at_the_saddle": "C–C 1.92 Å", "log10_prefactor": 13.9}, {"step": "CH2CCHC* → CHCCHC* + H*", "rev-vdW-DF2": [-0.27, 0.44, 9.7, 10.4, 10.8], "r²SCAN+rVV10": [-0.35, 0.4, 10.1, 10.7, 11.1], "optB88-vdW": [-0.16, 0.54, 8.7, 9.5, 10.1], "RPBE": [-0.19, 0.51, 9.0, 9.8, 10.3], "bonds_at_the_saddle": "C–H 1.51 Å", "log10_prefactor": 14.2}, {"step": "CHCCHC* → 2 CHC*", "rev-vdW-DF2": [-0.01, 1.23, 1.1, 3.3, 4.8], "r²SCAN+rVV10": [-0.11, 1.24, 1.0, 3.2, 4.8], "optB88-vdW": [0.06, 1.31, 0.3, 2.7, 4.3], "RPBE": [0.03, 1.3, 0.4, 2.7, 4.3], "bonds_at_the_saddle": "C–C 1.90 Å", "log10_prefactor": 14.1}, {"step": "CHC* + C* → CCHC*", "times": "3", "rev-vdW-DF2": [0.33, 1.23, 0.0, 2.3, 3.9], "r²SCAN+rVV10": [0.47, 1.34, -1.1, 1.4, 3.1], "optB88-vdW": [0.3, 1.25, -0.1, 2.2, 3.8], "RPBE": [0.27, 1.23, 0.1, 2.3, 3.9], "bonds_at_the_saddle": "C–C 1.90 Å", "log10_prefactor": 13.1}, {"step": "2 H* → H2*, with no saddle by assumption", "times": "15/2", "note": "Many starts of H2* fell apart as they relaxed on the learned potential PET-MAD, so the simulation lets it split and rejoin with no saddle, beside any path that has one. DFT didn't test that.", "reaction_energy_eV": {"rev-vdW-DF2": 0.71, "r²SCAN+rVV10": 0.77, "optB88-vdW": 0.67, "RPBE": 0.66}}, {"step": "H2* → H2(g)", "times": "15/2", "rev-vdW-DF2": [0.52, 0.52, 9.1, 9.9, 10.5], "r²SCAN+rVV10": [0.69, 0.69, 7.3, 8.5, 9.3], "optB88-vdW": [0.44, 0.44, 9.9, 10.6, 11.1], "RPBE": [0.28, 0.28, 11.6, 12.0, 12.3], "log10_prefactor": 14.5}, {"step": "Ru* → Ru(s)", "reaction_energy_eV": {"rev-vdW-DF2": -1.34, "r²SCAN+rVV10": -1.37, "optB88-vdW": -1.26, "RPBE": -1.24}}]}, {"dose": "O2", "sum": "CCHCHC* + 3 CCHC* + 14 O2(g) + C* → 14 CO2(g) + 5/2 H2(g)", "steps": [{"step": "CCHCHC* → CHCHC* + C*", "rev-vdW-DF2": [0.28, 1.3, -0.4, 1.9, 3.6], "r²SCAN+rVV10": [0.14, 1.3, -0.4, 2.0, 3.6], "optB88-vdW": [0.3, 1.33, -0.7, 1.7, 3.4], "RPBE": [0.34, 1.35, -1.0, 1.5, 3.2], "bonds_at_the_saddle": "C–C 2.00 Å", "log10_prefactor": 13.4}, {"step": "CHCHC* → CCHC* + H*", "rev-vdW-DF2": [0.09, 0.65, 7.6, 8.6, 9.3], "r²SCAN+rVV10": [0.06, 0.66, 7.5, 8.5, 9.2], "optB88-vdW": [0.17, 0.73, 6.7, 7.9, 8.7], "RPBE": [0.14, 0.7, 7.0, 8.1, 8.9], "bonds_at_the_saddle": "C–H 1.67 Å", "log10_prefactor": 14.3}, {"step": "CCHC* → CHC* + C*", "times": "4", "rev-vdW-DF2": [-0.33, 0.91, 4.3, 5.9, 7.1], "r²SCAN+rVV10": [-0.47, 0.86, 4.7, 6.3, 7.4], "optB88-vdW": [-0.3, 0.95, 3.9, 5.6, 6.8], "RPBE": [-0.27, 0.96, 3.7, 5.5, 6.7], "bonds_at_the_saddle": "C–C 1.90 Å", "log10_prefactor": 13.9}, {"step": "O2(g) → O2*", "times": "14", "rev-vdW-DF2": [-1.0, 0.0, 5.2, 5.1, 5.1], "r²SCAN+rVV10": [-0.82, 0.0, 5.2, 5.1, 5.1], "optB88-vdW": [-1.02, 0.0, 5.2, 5.1, 5.1], "RPBE": [-0.36, 0.0, 5.2, 5.0, 4.7]}, {"step": "CHC* → CH* + C*", "times": "4", "rev-vdW-DF2": [-0.3, 1.04, 2.1, 3.9, 5.3], "r²SCAN+rVV10": [-0.41, 1.07, 1.8, 3.7, 5.1], "optB88-vdW": [-0.32, 1.03, 2.2, 4.0, 5.4], "RPBE": [-0.26, 1.05, 2.0, 3.9, 5.2], "bonds_at_the_saddle": "C–C 2.12 Å", "log10_prefactor": 13.1}, {"step": "O2* → 2 O*, with no saddle by assumption", "times": "14", "note": "Many starts of O2* fell apart as they relaxed on the learned potential PET-MAD, so the simulation lets it split and rejoin with no saddle, beside any path that has one. DFT didn't test that.", "reaction_energy_eV": {"rev-vdW-DF2": -5.12, "r²SCAN+rVV10": -5.59, "optB88-vdW": -5.11, "RPBE": -4.73}}, {"step": "CH* → C* + H*", "times": "4", "rev-vdW-DF2": [0.05, 0.84, 5.2, 6.6, 7.6], "r²SCAN+rVV10": [-0.04, 0.82, 5.4, 6.8, 7.8], "optB88-vdW": [0.11, 0.9, 4.6, 6.1, 7.2], "RPBE": [0.12, 0.9, 4.7, 6.2, 7.2], "bonds_at_the_saddle": "C–H 1.62 Å", "log10_prefactor": 14.1}, {"step": "C* + O* → CO*", "times": "14", "rev-vdW-DF2": [0.25, 2.28, -10.4, -6.1, -3.2], "r²SCAN+rVV10": [0.44, 2.51, -12.7, -8.1, -4.8], "optB88-vdW": [0.18, 2.3, -10.6, -6.3, -3.3], "RPBE": [-0.21, 2.21, -9.6, -5.5, -2.6], "bonds_at_the_saddle": "C–O 1.77 Å", "log10_prefactor": 13.9}, {"step": "CO* + O* → CO2*", "times": "14", "rev-vdW-DF2": [1.39, 1.67, -4.9, -1.8, 0.4], "r²SCAN+rVV10": [1.45, 1.85, -6.7, -3.3, -0.9], "optB88-vdW": [1.46, 1.68, -5.0, -1.9, 0.3], "RPBE": [1.5, 1.68, -4.9, -1.8, 0.3], "bonds_at_the_saddle": "O–C 1.69 Å", "log10_prefactor": 12.9}, {"step": "CO2* → CO2(g)", "times": "14", "rev-vdW-DF2": [0.5, 0.5, 10.9, 11.8, 12.4], "r²SCAN+rVV10": [0.74, 0.74, 8.3, 9.7, 10.6], "optB88-vdW": [0.45, 0.45, 11.4, 12.2, 12.8], "RPBE": [-0.37, 0.0, 13.0, 13.1, 13.1], "log10_prefactor": 16.2}, {"step": "2 H* → H2*, with no saddle by assumption", "times": "5/2", "values": "as above"}, {"step": "H2* → H2(g)", "times": "5/2", "values": "as above"}]}]}, "competing_reactions": {"fastest_steps_of_each_reactant_and_ligand": {"Ru(EtCp)(dmpd)*": [{"step": "Ru(EtCp)(dmpd)* → Ru(CH3C(CH)CHC(CH2)CH3)(EtCp)* + H*", "values": "as above"}, {"step": "Ru(EtCp)(dmpd)* → Ru(cyclo[C(CHCH3)CHCHCHCH])(dmpd)* + H*", "rev-vdW-DF2": [-2.78, 0.31, 10.2, 10.6, 10.9], "r²SCAN+rVV10": [-3.01, 0.33, 9.9, 10.4, 10.7], "optB88-vdW": [-2.47, 0.43, 8.9, 9.5, 10.0], "RPBE": [-1.11, 0.55, 7.6, 8.4, 9.1], "bonds_at_the_saddle": "C–H 1.43 Å", "log10_prefactor": 13.3}, {"step": "Ru(EtCp)(dmpd)* → Ru(EtCp)* + dmpd*", "note": "Its top isn't a converged saddle, but is held where a learned potential's was.", "rev-vdW-DF2": [-2.82, 0.77, 5.0, 6.3, 7.2], "r²SCAN+rVV10": [-3.05, 0.83, 4.3, 5.8, 6.8], "optB88-vdW": [-2.63, 0.8, 4.6, 6.0, 7.0], "RPBE": [-2.04, 0.89, 3.7, 5.3, 6.3], "log10_prefactor": 13.1}, {"step": "Ru(EtCp)(dmpd)* → Ru(EtCp)(dmpd)(g)", "rev-vdW-DF2": [1.49, 1.49, 1.3, 4.0, 6.0], "r²SCAN+rVV10": [1.93, 1.93, -3.4, 0.2, 2.7], "optB88-vdW": [1.49, 1.49, 1.3, 4.0, 6.0], "RPBE": [-0.62, 0.0, 13.0, 13.1, 13.1], "log10_prefactor": 17.2}], "O2*": [{"step": "O2* → 2 O*", "note": "Its lowest proposed path had no saddle. Any further barrier is the height of a pose on that path over the lowest one.", "rev-vdW-DF2": [-5.12, 0.0, 13.0, 13.1, 13.1], "r²SCAN+rVV10": [-5.59, 0.0, 13.0, 13.1, 13.1], "optB88-vdW": [-5.11, 0.0, 13.0, 13.1, 13.1], "RPBE": [-4.73, 0.0, 13.0, 13.1, 13.1], "log10_prefactor": 13.1}, {"step": "O2* → O2(g)", "rev-vdW-DF2": [1.0, 1.0, 5.8, 7.5, 8.7], "r²SCAN+rVV10": [0.82, 0.82, 7.7, 9.1, 10.1], "optB88-vdW": [1.02, 1.02, 5.5, 7.3, 8.5], "RPBE": [0.36, 0.36, 12.6, 13.1, 13.1], "log10_prefactor": 16.3}], "dmpd*": [{"step": "dmpd* → CH3C(CH)CHC(CH2)CH3* + H*", "rev-vdW-DF2": [-0.44, 0.32, 10.8, 11.2, 11.5], "r²SCAN+rVV10": [-0.46, 0.3, 11.1, 11.5, 11.7], "optB88-vdW": [-0.41, 0.39, 10.1, 10.6, 11.0], "RPBE": [-0.43, 0.35, 10.5, 11.0, 11.3], "bonds_at_the_saddle": "C–H 1.56 Å", "log10_prefactor": 14.1}, {"step": "dmpd* + O* → CH3C(CH)CHC(CH2)CH3* + OH*", "rev-vdW-DF2": [0.29, 1.46, -1.0, 1.5, 3.2], "r²SCAN+rVV10": [0.35, 1.54, -1.9, 0.7, 2.6], "optB88-vdW": [0.29, 1.51, -1.6, 1.0, 2.8], "RPBE": [0.24, 1.5, -1.5, 1.1, 2.9], "bonds_at_the_saddle": "C–H 1.49 Å, H–O 1.28 Å", "log10_prefactor": 14.3}], "(EtCp)*": [{"step": "(EtCp)* → cyclo[C(CHCH3)CHCHCHCH]* + H*", "rev-vdW-DF2": [-0.63, 0.17, 12.1, 12.3, 12.4], "r²SCAN+rVV10": [-0.68, 0.17, 12.1, 12.2, 12.4], "optB88-vdW": [-0.57, 0.24, 11.4, 11.7, 11.9], "RPBE": [-0.48, 0.24, 11.3, 11.6, 11.8], "bonds_at_the_saddle": "C–H 1.46 Å", "log10_prefactor": 13.7}, {"step": "(EtCp)* + O* → cyclo[C(CHCH3)CHCHCHCH]* + OH*", "rev-vdW-DF2": [0.1, 1.27, 0.6, 2.8, 4.3], "r²SCAN+rVV10": [0.13, 1.39, -0.7, 1.7, 3.4], "optB88-vdW": [0.13, 1.32, 0.1, 2.3, 3.9], "RPBE": [0.19, 1.34, -0.2, 2.1, 3.8], "bonds_at_the_saddle": "C–H 1.41 Å, H–O 1.35 Å", "log10_prefactor": 13.9}]}, "the_precursor_alone": {"about": "One dose and purge of the precursor on the clean face at 400 °C, in rev-vdW-DF2's simulation.", "gases_given_off_less_taken_up_per_nm2": {"H2(g)": 9.0, "Ru(EtCp)(dmpd)(g)": -1.3}, "left_on_each_nm2": {"CCHCHC*": 2.2, "CCHCHC(C)CHC*": 1.1, "CCHC*": 0.38, "CCHCHCCHC*": 0.095}, "one_of_its_routes": "Ru(EtCp)(dmpd)(g) → Ru(s) + CCHCHC(C)CHC* + CCHCHC* + CCHC* + 7 H2(g)", "steps": [{"step": "Ru(EtCp)(dmpd)(g) → Ru(EtCp)(dmpd)*", "values": "as above"}, {"step": "Ru(EtCp)(dmpd)* → Ru(CH3C(CH)CHC(CH2)CH3)(EtCp)* + H*", "values": "as above"}, {"step": "Ru(CH3C(CH)CHC(CH2)CH3)(EtCp)* → Ru(EtCp)* + CH3C(CH)CHC(CH2)CH3*", "values": "as above"}, {"step": "Ru(EtCp)* → Ru(cyclo[C(CHCH3)CHCHCHCH])* + H*", "values": "as above"}, {"step": "Ru(cyclo[C(CHCH3)CHCHCHCH])* → Ru* + cyclo[C(CHCH3)CHCHCHCH]*", "values": "as above"}, {"step": "CH3C(CH)CHC(CH2)CH3* → CH3C(C)CHC(CH2)CH3* + H*", "values": "as above"}, {"step": "CH3C(C)CHC(CH2)CH3* → CH3C(C)CHC(CH)CH3* + H*", "values": "as above"}, {"step": "CH3C(C)CHC(CH)CH3* → CH3C(C)CHC(C)CH3* + H*", "values": "as above"}, {"step": "cyclo[C(CHCH3)CHCHCHCH]* → cyclo[C(CHCH2)CHCHCHCH]* + H*", "values": "as above"}, {"step": "cyclo[C(CHCH2)CHCHCHCH]* → cyclo[C(CHCH)CHCHCHCH]* + H*", "values": "as above"}, {"step": "CH3C(C)CHC(C)CH3* → CH3C(C)CH* + CH3CC*", "rev-vdW-DF2": [0.49, 1.47, -1.6, 1.1, 2.9], "r²SCAN+rVV10": [0.43, 1.51, -2.0, 0.7, 2.6], "optB88-vdW": [0.57, 1.55, -2.4, 0.4, 2.4], "RPBE": [0.4, 1.47, -1.5, 1.1, 2.9], "bonds_at_the_saddle": "C–C 2.09 Å", "log10_prefactor": 14.0}, {"step": "cyclo[C(CHCH)CHCHCHCH]* → cyclo[C(CHC)CHCHCHCH]* + H*", "values": "as above"}, {"step": "cyclo[C(CHC)CHCHCHCH]* → CHCHCHC(CH)CHC*", "values": "as above"}, {"step": "CHCHCHC(CH)CHC* → CCHCHC(CH)CHC* + H*", "values": "as above"}, {"step": "CCHCHC(CH)CHC* → CCHCHC(C)CHC* + H*", "values": "as above"}, {"step": "CH3C(C)CH* → CH3C(C)C* + H*", "rev-vdW-DF2": [0.07, 0.63, 7.6, 8.6, 9.3], "r²SCAN+rVV10": [0.05, 0.65, 7.5, 8.5, 9.2], "optB88-vdW": [0.16, 0.71, 6.8, 7.9, 8.7], "RPBE": [0.14, 0.7, 6.9, 8.0, 8.7], "bonds_at_the_saddle": "C–H 1.66 Å", "log10_prefactor": 14.2}, {"step": "CH3C(C)C* → CH3CC* + C*", "rev-vdW-DF2": [-0.26, 0.82, 5.0, 6.5, 7.6], "r²SCAN+rVV10": [-0.4, 0.82, 5.1, 6.6, 7.6], "optB88-vdW": [-0.23, 0.82, 5.0, 6.5, 7.6], "RPBE": [-0.21, 0.84, 4.9, 6.4, 7.5], "bonds_at_the_saddle": "C–C 2.05 Å", "log10_prefactor": 13.8}, {"step": "CH3CC* → CH3C* + C*", "times": "2", "rev-vdW-DF2": [-0.33, 0.95, 3.1, 4.8, 6.0], "r²SCAN+rVV10": [-0.43, 0.98, 2.9, 4.6, 5.9], "optB88-vdW": [-0.35, 0.95, 3.2, 4.9, 6.1], "RPBE": [-0.28, 0.96, 3.0, 4.7, 5.9], "bonds_at_the_saddle": "C–C 2.07 Å", "log10_prefactor": 13.2}, {"step": "CH3C* → CH2C* + H*", "times": "2", "rev-vdW-DF2": [-0.1, 0.47, 8.3, 8.9, 9.4], "r²SCAN+rVV10": [-0.18, 0.42, 8.8, 9.3, 9.8], "optB88-vdW": [-0.01, 0.56, 7.3, 8.1, 8.7], "RPBE": [0.08, 0.64, 6.5, 7.5, 8.2], "bonds_at_the_saddle": "C–H 1.61 Å", "log10_prefactor": 13.1}, {"step": "CH2C* → CHC* + H*", "times": "2", "rev-vdW-DF2": [-0.1, 0.81, 6.2, 7.5, 8.4], "r²SCAN+rVV10": [-0.18, 0.77, 6.6, 7.8, 8.7], "optB88-vdW": [0.03, 0.94, 4.8, 6.3, 7.4], "RPBE": [0.05, 0.93, 4.9, 6.4, 7.4], "bonds_at_the_saddle": "C–H 1.48 Å", "log10_prefactor": 14.6}, {"step": "CHC* + C* → CCHC*", "times": "2", "values": "as above"}, {"step": "CCHC* + H* → CHCHC*", "rev-vdW-DF2": [-0.09, 0.56, 7.3, 8.3, 9.1], "r²SCAN+rVV10": [-0.06, 0.6, 6.9, 8.0, 8.8], "optB88-vdW": [-0.17, 0.56, 7.3, 8.4, 9.1], "RPBE": [-0.14, 0.56, 7.3, 8.4, 9.1], "bonds_at_the_saddle": "C–H 1.67 Å", "log10_prefactor": 13.3}, {"step": "CHCHC* + C* → CCHCHC*", "rev-vdW-DF2": [-0.28, 1.02, 2.0, 3.9, 5.3], "r²SCAN+rVV10": [-0.14, 1.16, 0.5, 2.7, 4.2], "optB88-vdW": [-0.3, 1.04, 1.8, 3.8, 5.1], "RPBE": [-0.34, 1.01, 2.1, 4.0, 5.4], "bonds_at_the_saddle": "C–C 2.00 Å", "log10_prefactor": 12.9}, {"step": "2 H* → H2*, with no saddle by assumption", "times": "7", "values": "as above"}, {"step": "H2* → H2(g)", "times": "7", "values": "as above"}, {"step": "Ru* → Ru(s)", "values": "as above"}]}, "by_thermodynamics": {"about": "Each reactant's most favourable overall reaction by itself or with the film, whatever its rate, among the calculated solids and this network's gases, by rev-vdW-DF2's free energy at 300 °C.", "Ru(EtCp)(dmpd)": {"reaction": "Ru(EtCp)(dmpd)(g) → Ru(s) + 9 C(s) + 5 CH4(g)", "electronic energy, and free energy at 200, 300 and 400 °C with each gas at 1 bar, in eV": {"rev-vdW-DF2": [-5.27, -7.92, -8.41, -8.88], "r²SCAN+rVV10": [-5.35, -8.01, -8.5, -8.97], "optB88-vdW": [-5.42, -8.07, -8.56, -9.03], "RPBE": [-4.61, -7.27, -7.76, -8.23]}, "agreement": "The functionals agree on the sign at 300 °C, where they differ by up to 0.80 eV, or 10% of its mean size."}, "O2": {"reaction": "Ru(s) + O2(g) → RuO2(s)", "electronic energy, and free energy at 200, 300 and 400 °C with each gas at 1 bar, in eV": {"rev-vdW-DF2": [-3.52, -2.56, -2.37, -2.18], "r²SCAN+rVV10": [-3.73, -2.77, -2.58, -2.4], "optB88-vdW": [-3.79, -2.83, -2.64, -2.45], "RPBE": [-2.5, -1.54, -1.35, -1.16]}, "agreement": "The functionals agree on the sign at 300 °C, where they differ by up to 1.29 eV, or 58% of its mean size."}}, "decomposition_in_the_gas": {"method": "Single points in Gaussian bases in our DFT code, on PBE0-D3(BJ) structures, for the single steps that a search with the learned potential OrbMol-v2 found likeliest. Saddles have transition-state theory's rates, and bonds that break without one a ceiling, from rejoining at every collision. The rates are for 10 Pa of the vapour in 100 Pa of N2, and are forward ones alone, so less is lost where the products rejoin. Surfaces, chains and routes of several steps aren't counted, and can be far faster. Against 5 measured rates of silanes' and aluminium alkyls' eliminations at high pressure, the rates were off by a mean factor of 18.1 in ωB97M-V, 19.8 in PBE0-D3(BJ) and 86.0 in r²SCAN-D4. As free-energy barriers, in ωB97M-V, 8 differences between them of over 0.2 eV (0.68 on average) were 29% off, and 100% had the right sign. So ωB97M-V missed our pass mark (tenfold, with differences under 50% off and 85% right in sign). No transition metal's rate was checked, nor the slowing at low pressure. These rates aren't in the simulation.", "Ru(EtCp)(dmpd)": {"fastest_at_400_°C": "Ru(EtCp)(dmpd) → Ru(cyclo[C(CH2)CHCHCHCH])(dmpd) + CH3", "log10 of a ceiling on the calculated channels' forward rate per second at 200, 300 and 400 °C": {"ωB97M-V": [-18.6, -11.9, -7.2], "PBE0-D3(BJ)": [-16.9, -10.5, -6.0], "r²SCAN-D4": [-13.4, -7.6, -3.6], "ωB97M(2)": [-18.8, -12.1, -7.4]}}, "O2": {"fastest_at_400_°C": "O2 → 2 O", "log10 of a ceiling on the calculated channels' forward rate per second at 200, 300 and 400 °C": {"ωB97M-V": [-48.3, -38.7, -32.0], "PBE0-D3(BJ)": [-49.1, -39.4, -32.5], "r²SCAN-D4": [-51.4, -41.2, -34.1], "ωB97M(2)": [-47.9, -38.4, -31.7], "CCSD(T)": [-45.8, -36.6, -30.2]}}}}, "simulated_growth": {"about": "Simulated every 25 °C. Growth is the metal's atoms a nm² in the last cycle, and counts from 0.15. It's unlimited, as in chemical vapour deposition, if it's over 30 or if a dose of the precursor by itself still deposits over a quarter as much after 200 to 1,900 s of it, on the shared steps, which lack any traps or routes that this cycle's add. That deposit may then still be changing, by tenfold or more. What one reactant deposits otherwise is named at about that share, and etching is a net loss of the metal. Such rates assume an endless supply of gas. Self-limited growth needn't be saturated, since the cycle may clear the residues that stop a reactant by itself. A window is where growth is self-limited, the metal's share of the deposit is within 9 at.% of the film's, the precursor doesn't go on depositing with its residues, and no foreign solid is named. One is named only if it's favoured at the end of every dose (in unlimited growth, of the precursor's), among the elements and the incomplete set of compounds, nearly all binary, that were calculated. The face also has to hold over one atom a nm² of each of its foreign elements, even if only in whole ligands, so a solid may be favoured within a window too. Of several, the one that gains most for each of its atoms is named, though another may be more stable. All four functionals put every checked deposition from a halide, a carbonyl or RuO4 too far uphill, by about half of its enthalpy's mean size, so a lack of growth, or etching, may be false even where they agree.", "doubt": "The precursor's carbon has no sink in the model's main runs, so any that stays shuts the face, and limits the growth by assumption. A lack of deposition by the precursor alone, or a window's upper end, is therefore no sign that it's stable. In the other limit, if its carbon can also become graphite with no barrier, which may be too easy, the precursor alone first goes on depositing at 250 °C in rev-vdW-DF2. Only bare C atoms and chains become graphite, so any other fragments can jam the face, and delay that by over 100 K. RuO2 leaves as fast as its vapour pressure in the model allows at 500 °C in RPBE. That rate is an upper bound, and the pressure can be several powers of ten off, so any etching, onset or end of growth there is unsure. Up to 400 °C the film is etched as RuO4 in only some functionals (350 to 400 °C in RPBE), so that may be their error. Whether rev-vdW-DF2 has a window rests on which adsorbates are assumed to crowd each other.", "rev-vdW-DF2": {"outcomes": {"50 to 225 °C": "no growth of Ru, with solid RuO2 favoured", "250 to 300 °C": "self-limited growth, with solid RuO2 favoured", "325 to 650 °C": "self-limited growth"}, "°C": [100, 150, 200, 250, 300, 350, 400], "Ru in a cycle": [0, 0, 0, 1.1, 1.4, 1.4, 1.6], "Ru from the precursor alone, with no sink for its carbon": [0, 0, 0, 0, 0, 0, 0], "Ru from the precursor alone, if its residues can form solids, and its carbon graphite, with no barrier": [0, 0, 0, 1.5, 3.6, 25, 530], "C left in broken ligands by its first dose": [20, 20, 20, 19, 19, 19, 19], "at_225_°C_where_the_cycles_give_no_growth": {"left_on_each_nm2": {"O*": 16, "RuO(EtCp)*": 1.8, "CH2C(C)CHC*": 0.83}, "most_limiting_step": "Ru(EtCp)* → Ru(cyclo[C(CHCH3)CHCHCHCH])* + H*, in the dose and purge of Ru(EtCp)(dmpd). Its barrier on the bare face is 0.72 eV. Made ten times faster both ways, it raises the growth a few cycles later from 9.5e-07 to 7.8e-06, the most of 38 tried that pile up no residue. Over the last 20 of 200 more cycles the mean growth is 8.8e-06 with that haste, and 9.9e-07 without."}}, "r²SCAN+rVV10": {"outcomes": {"50 to 250 °C": "no growth of Ru, with solid RuO2 favoured", "275 to 350 °C": "self-limited growth, with solid RuO2 favoured", "375 to 650 °C": "self-limited growth"}, "°C": [100, 150, 200, 250, 300, 350, 400], "Ru in a cycle": [0, 0, 0, 0, 1.3, 1.4, 1.4], "Ru from the precursor alone, with no sink for its carbon": [0, 0, 0, 0, 0, 0, 0], "Ru from the precursor alone, if its residues can form solids, and its carbon graphite, with no barrier": [0, 0, 0, 0, 1.6, 4.0, 42], "C left in broken ligands by its first dose": [21, 20, 20, 20, 19, 19, 19], "at_250_°C_where_the_cycles_give_no_growth": {"left_on_each_nm2": {"O*": 16, "RuO(EtCp)*": 2.2, "CH2C(C)CHC*": 0.18}, "most_limiting_step": "Ru(EtCp)* → Ru(cyclo[C(CHCH3)CHCHCHCH])* + H*, in the dose and purge of Ru(EtCp)(dmpd). Its barrier on the bare face is 0.71 eV. Made ten times faster both ways, it raises the growth a few cycles later from 1.2e-05 to 4.5e-05, the most of 31 tried that pile up no residue. Over the last 20 of 200 more cycles the mean growth is 4.4e-05 with that haste, and 1.2e-05 without."}}, "optB88-vdW": {"outcomes": {"50 to 225 °C": "no growth of Ru, with solid RuO2 favoured", "250 to 300 °C": "self-limited growth, with solid RuO2 favoured", "325 to 650 °C": "self-limited growth"}, "°C": [100, 150, 200, 250, 300, 350, 400], "Ru in a cycle": [0, 0, 0, 0.87, 1.3, 1.4, 1.6], "Ru from the precursor alone, with no sink for its carbon": [0, 0, 0, 0, 0, 0, 0], "Ru from the precursor alone, if its residues can form solids, and its carbon graphite, with no barrier": [0, 0, 0, 1.2, 3.9, 30, 380], "C left in broken ligands by its first dose": [18, 18, 18, 18, 18, 18, 18], "at_225_°C_where_the_cycles_give_no_growth": {"left_on_each_nm2": {"O*": 16, "RuO(EtCp)*": 1.8, "CH2C(C)CHC*": 0.77}, "most_limiting_step": "The face is still slowly filling with C, of which the doses remove less than they bring."}}, "RPBE": {"outcomes": {"50 to 325 °C": "no growth of Ru, with solid RuO2 favoured", "350 to 650 °C": "etching"}, "°C": [100, 150, 200, 250, 300, 350, 400], "Ru in a cycle": [0, 0, 0, 0, 0, -1.0, -1.1], "Ru from the precursor alone, with no sink for its carbon": [0, 0, 0, 0, 0, 0, 0], "Ru from the precursor alone, if its residues can form solids, and its carbon graphite, with no barrier": [0, 0, 0, 0, 0, 0, 0], "C left in broken ligands by its first dose": [0, 0, 0, 0, 0, 0, 0], "at_325_°C_where_the_cycles_give_no_growth": {"left_on_each_nm2": {"O*": 14}}}, "rev-vdW-DF2, if every adsorbate crowds every other": {"50 to 225 °C": "no growth of Ru, with solid RuO2 favoured", "250 to 475 °C": "no growth of Ru, with solid C favoured", "500 °C": "no growth of Ru, with solid RuO2 favoured", "525 to 650 °C": "self-limited growth, with solid C favoured"}}, "one_simulated_cycle": {"about": "Cycle 3 of rev-vdW-DF2's simulation at 375 °C, on each nm². Only the largest amounts are given.", "doses": [{"dose": "Ru(EtCp)(dmpd)", "gases_given_off_less_taken_up": {"H2(g)": 11, "CO2(g)": 3.5, "CO(g)": 2.8, "Ru(EtCp)(dmpd)(g)": -1.4, "H2O(g)": 0.34}, "left_after_its_purge": {"O*": 5.6, "CCHCHC*": 2.7, "C*": 1.0, "CCHC*": 0.38, "CCHCHC(C)CHC*": 0.092, "CCHCHCCHC*": 0.051}}, {"dose": "O2", "gases_given_off_less_taken_up": {"O2(g)": -19, "CO2(g)": 14, "H2(g)": 2.9, "H2O(g)": 0.24}, "left_after_its_purge": {"O*": 16}}]}, "simulated_window_up_to_400_°C": {"rev-vdW-DF2": "325 to 400 °C", "r²SCAN+rVV10": "375 to 400 °C", "optB88-vdW": "325 to 400 °C", "RPBE": "none", "agreement": "The functionals disagree on whether there is one.", "rev-vdW-DF2, if every adsorbate crowds every other": "none", "what the precursor's own deposition leaves of each window if its carbon can also become graphite with no barrier": {"rev-vdW-DF2": "none", "r²SCAN+rVV10": "none", "optB88-vdW": "none"}, "caveat": "Within rev-vdW-DF2's window, a long dose of the precursor by itself favours solid C. It might go on decomposing on that solid, which the model can't show, so a real window may end far lower.", "solids_within_a_cycle": "At 375 °C rev-vdW-DF2 favours solid C after Ru(EtCp)(dmpd), by 0.73 eV an atom; and RuO2 after O2, by 0.61 eV an atom. The model keeps such atoms on top, for another dose to remove, so a real film may be less pure, or that solid.", "self-limited growth, without the window's other conditions": {"rev-vdW-DF2": "250 to 400 °C", "r²SCAN+rVV10": "275 to 400 °C", "optB88-vdW": "250 to 400 °C", "RPBE": "none"}}}